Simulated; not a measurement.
{"formula": "FeCo2B", "space_group": "Pnma", "property": "magnetic ground state among collinear orders", "method": {"name": "r²SCAN", "program": "dft", "known_error": "On metals of V to Ni other than oxides and halides in our tests, it told rightly whether a magnet has a net moment or is an antiferromagnet in 82 of 96, made strong magnets' net moments 14% too large on average, and gave moments to 13 of 22 that have no magnetic order."}, "notes": ["The moments are spins alone, and a site's is that within a sphere whose radius is about 0.4 of its atom's shortest bond.", "Moments that are too large can reverse the polarisation's sign, as they do in iron.", "r²SCAN puts the magnetic metals Cr, Fe and Co too low in energy beside many of their compounds, so one that has been made can seem unstable, most of all where that element is among its competing phases.", "In our tests r²SCAN made most magnetic metals' net moments too large, a few by over half. A weak moment can be several times too large, and even a large one may not be real."], "caution": "Some of these results are doubtful; see the notes after them.", "structure": {"cell": {"a": 5.255, "b": 6.524, "c": 4.44}, "sites": [["Fe", "4c", 0.0196, 0.25, 0.1228], ["Co", "8d", 0.1786, 0.0523, 0.656], ["B", "4c", 0.3886, 0.25, 0.9202]], "relaxed_in": "r²SCAN", "starting_structure": "a calculated one from the Materials Project"}, "values": {"magnetic_order": "ferromagnetic", "kind_of_order_is_decided_in_this_method": true, "net_moment_μB_per_formula_unit": 5.56, "magnetisation_T": 1.7, "site_moments_μB": {"Fe": 2.79, "Co": 1.51, "B": -0.11}, "spin_polarisation_at_fermi_level_percent": -55, "list_of_orders": [{"order": "parallel spins", "energy_meV_per_magnetic_atom": 0}, {"order": "spins opposed in 1/3 of the Co–Co pairs at 2.44 Å, none of the Co–Fe pairs at 2.44 Å and half of the Co–Co pairs at 2.76 Å (1.0 to 1.3 μB on Co)", "energy_meV_per_magnetic_atom": 177}, {"order": "spins opposed in 1/3 of the Co–Co pairs at 2.44 Å, none of the Co–Fe pairs at 2.44 Å and all of the Co–Co pairs at 2.76 Å", "energy_meV_per_magnetic_atom": 197}, {"order": "spins opposed in all of the Co–Co pairs at 2.44 Å, none of the Co–Fe pairs at 2.44 Å and none of the Co–Co pairs at 2.76 Å (0.9 μB on Co)", "energy_meV_per_magnetic_atom": 200}]}, "ground_state": {"method": "r²SCAN", "program": "dft", "energy_above_hull_meV_per_atom": 74}, "notes_on_the_results": {"notes": ["By their coarse meshes of k-points, the list's energies can be several meV off.", "The polarisation is averaged over about 0.1 eV, and is negative since it favours the minority spin.", "This is the lowest state found from ten collinear starts. The list's distances and energies, per Fe or Co atom, are from rougher runs with fewer k-points, on the structure relaxed from parallel spins. With the two compared states relaxed and with the full k-points, the best other state lies 165 meV per Fe or Co atom higher. The list leaves out further states, from +237 up."]}}